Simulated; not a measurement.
{"formula": "Rb2NdPuTe4", "space_group": "P2/m", "property": "relaxed structure and formation energy", "method": {"name": "r²SCAN+rVV10", "program": "our DFT code", "known_error": "On compounds of Pa to Cm in our tests, with or without rVV10, it missed over 50 measured formation enthalpies by 0.07 to 0.08 eV per atom and 147 volumes by 2.2% on average."}, "notes": ["A learned potential took the relaxation's first steps, and DFT finished it. No distortion of lower symmetry was looked for, except any that an order of spins or orbitals brings, so the crystal may be unstable against one.", "The hull is built from a list of measured and predicted phases of these elements, in the same method. Most of those were relaxed by a learned potential and then loosely by DFT, which in a few left the potential's cell as it was.", "The density takes Pu's mass number as 244.", "A label such as Rb1 counts that element's sites, in the structure's order.", "The formation energy is relative to bcc Rb, double hcp Nd, distorted δ-Pu (not its usual form, antiferromagnetic in r²SCAN+rVV10, unlike the real metal) and trigonal Te.", "Our list of phases has no other structure of this formula, so none was compared.", "Nd is calculated as trivalent, with its 4f electrons held in the core, so their moment and levels are left out. Its PAW file is pslibrary's, regenerated with an added f projector that was set by agreement with VASP.", "Holding 4f in the core leaves false steps in formation energy from one lanthanide to the next. The energy above the hull mostly cancels these steps. A frozen 4f shell overstates the lanthanides' contraction. In our r²SCAN tests against measured cells, insulators' volumes were typically 2% too large with Pr or Nd and 1 to 2% too small with Dy to Tm, against 0.5% too large with Y, La or Lu.", "A partly filled 5f shell has several states in r²SCAN, and a calculation can end in one that is up to 0.1 eV per atom above the lowest, with another gap and another ranking of the magnetic orders.", "The moments on plutonium are the spins alone, without the orbital moment, which opposes the spin and is usually as large or larger. The real moments on plutonium, and their order, may be quite different, or they may vanish. With five 5f electrons plutonium's real moment is about 1 μB at most, and with six it is zero, so a larger spin here doesn't mean a larger real moment.", "Plutonium has no stable isotope, so this crystal is radioactive.", "With moments on an open 5f shell, the gap in r²SCAN+rVV10 was typically one to two thirds of HSE06's in our tests, both without spin–orbit coupling, which may narrow them.", "r²SCAN+rVV10 can choose the wrong magnetic order, or give one to a crystal that really has none."], "caution": "Some of these results are doubtful; see the notes after them.", "structure": {"cell": {"a": 8.008, "b": 4.601, "c": 8.821, "beta": 107.58}, "sites": [["Rb", "1a", 0, 0, 0], ["Rb", "1e", 0.5, 0.5, 0], ["Nd", "1f", 0, 0.5, 0.5], ["Pu", "1g", 0.5, 0, 0.5], ["Te", "2m", 0.237, 0, 0.7072], ["Te", "2n", 0.2664, 0.5, 0.2949]], "relaxed_in": "r²SCAN+rVV10", "before_relaxation": {"source": "a calculated one from the Alexandria database", "space_group": "P2/m", "cell": {"a": 8.035, "b": 4.637, "c": 8.943, "beta": 107.47}, "sites": [["Rb", "1a", 0, 0, 0], ["Rb", "1e", 0.5, 0.5, 0], ["Nd", "1f", 0, 0.5, 0.5], ["Pu", "1g", 0.5, 0, 0.5], ["Te", "2m", 0.237, 0, 0.7042], ["Te", "2n", 0.2703, 0.5, 0.2998]]}}, "values": {"formation_energy_eV_per_atom": -1.564, "energy_above_hull_meV_per_atom": 0, "band_gap_eV": 0.84, "gap_is_direct": false, "least_direct_gap_eV": 0.95, "density_g_per_cm3": 5.73, "volume_Å3_per_atom": 38.73, "magnetic_order_without_4f_moments": "antiferromagnetic", "kind_of_order_is_decided_in_this_method": false, "net_moment_without_4f_moments_μB_per_formula_unit": 0.0, "dimensions_of_bonding": 3, "is_polar": false, "nearest_neighbours_Å": {"Pu–Te": 3.17, "Nd–Te": 3.18, "Rb–Te": 3.62}, "neighbours": {"Rb1": "6 Te at 3.64 Å [RbTe₆ octahedron, angles 78 to 102°]", "Rb2": "6 Te (4 at 3.62 and 2 at 3.63 Å) [RbTe₆ octahedron, angles 79 to 101°]", "Nd": "6 Te (4 at 3.18 and 2 at 3.19 Å) [NdTe₆ octahedron, angles 87 to 93°]", "Pu": "6 Te (4 at 3.17 and 2 at 3.18 Å) [PuTe₆ octahedron, angles 87 to 93°]", "Te1": "1 Pu at 3.18 Å, 2 Nd at 3.18 Å and 3 Rb (2 at 3.62 and 1 at 3.64 Å)", "Te2": "2 Pu at 3.17 Å, 1 Nd at 3.19 Å and 3 Rb (1 at 3.63 and 2 at 3.64 Å)"}, "lowest_mixture_of_other_formulas": [{"formula": "RbNdTe2", "space_group": "R-3m", "share_of_atoms": 0.5, "formation_energy_eV_per_atom": -1.672, "structure_is_from": "the Materials Project"}, {"formula": "RbPuTe2", "space_group": "R-3m", "share_of_atoms": 0.5, "formation_energy_eV_per_atom": -1.453, "structure_is_by_analogy": true}], "energy_above_that_mixture_meV_per_atom": -2}, "notes_on_the_results": {"notes": ["The lowest orders lie so close that the rougher and the final runs rank them differently, so the kind of order isn't decided.", "Through its 6 Te, Nd shares edges with 2 Nd and 4 Pu. Through its 6 Te, Pu shares edges with 4 Nd and 2 Pu. That count leaves out Rb.", "Its gap is called direct or indirect in the zone of the magnetic cell, which is twice as large as the crystal's primitive cell and folds its bands. Spin–orbit coupling, which is left out, splits the 5f bands of plutonium, and may change the band gap markedly.", "A further run with spin–orbit coupling gave no result, since in it the electrons did not reach self-consistency."]}, "run_times": {"relaxation_and_ground_state": ["The learned potential PET-OMat, first guess at the structure, which DFT may not use (8 atoms): 9 s on 4 vCPUs (AMD EPYC).", "Our DFT code, r²SCAN+rVV10 single point, 6 runs (8 atoms, spin-polarised): from 36 s to 54 s (both of those: 48 k-points, light settings) on 4 vCPUs (AMD EPYC), summing to 4.5 min.", "Our DFT code, r²SCAN+rVV10 single point, 8 runs (spin-polarised): from 19 s to 52 s (both of those: 16 atoms, 24 k-points, light settings) on 16 vCPUs (AMD EPYC), summing to 3.8 min.", "Our DFT code, r²SCAN+rVV10 relaxation, 6 runs (spin-polarised): from 54 s (8 atoms, 140 k-points, 2 steps) to 4.1 min (16 atoms, 36 k-points, 6 steps) on 16 vCPUs, summing to 12 min.", "Our DFT code, r²SCAN+rVV10 single point with band energies, 2 runs (16 atoms, 64 k-points, spin-polarised): 6.9 min (bands at 44 k-points) and 8.8 min (bands at 98 k-points) on 16 vCPUs (Intel Xeon)."]}}